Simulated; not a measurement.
{"formula": "Ac2CoFeO6", "space_group": "P4/mmm", "property": "altermagnetism and spin splitting", "method": {"name": "r²SCAN+U (U = 2.3 eV on Co and 2.5 eV on Fe)", "program": "dft", "known_error": "Its classing of a given order agreed with a second analysis for all 137 antiferromagnets in our tests, so it is as sure as the calculated order and structure."}, "notes": ["These values belong to the calculated collinear order, which may well not be the real one, and another order would have others.", "In the calculated order, spins are opposed in all of the Fe–Fe pairs at 3.94 Å and in none at 5.54 Å. The real crystal's pattern can be another.", "The values leave out spin–orbit coupling.", "The remaining notes are on the crystal's structure and ground state.", "In our tests on oxides, the gap in r²SCAN with a U missed measured ones by 0.5 eV on average, and was about as often too wide as too narrow.", "r²SCAN+U can choose the wrong magnetic order, or give one to a crystal that really has none."], "values": {"is_altermagnet": false, "largest_spin_moment_within_a_sphere_μB": 3.89}, "structure": {"cell": {"a": 5.541, "c": 3.939}, "sites": [["Co", "1a", 0, 0, 0], ["Fe", "1c", 0.5, 0.5, 0], ["Ac", "2e", 0, 0.5, 0.5], ["O", "1b", 0, 0, 0.5], ["O", "1d", 0.5, 0.5, 0.5], ["O", "4j", 0.2457, 0.2457, 0]], "relaxed_in": "r²SCAN+U (U = 2.3 eV on Co and 2.5 eV on Fe)", "starting_structure": "a calculated one from the Alexandria database"}, "ground_state": {"method": "r²SCAN+U", "program": "dft", "energy_above_hull_meV_per_atom": 8, "magnetic_order": "antiferromagnetic"}, "notes_on_the_results": {"notes": ["It isn't an altermagnet, since a translation takes one spin's atoms to the other's, which makes the two spins' bands the same at every k-point. None of the orders that were searched is one.", "The remaining notes are on the crystal's structure and ground state.", "The crystal lies 8 meV per atom above another structure of this formula, one from our own calculations in space group C2/m."]}}